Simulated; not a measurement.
{"formula": "Hg2F5", "space_group": "P-1", "property": "effective masses", "method": {"name": "r²SCAN without spin–orbit coupling or phonons, as the bare bands' conductivity masses, averaged over each edge's carriers at 300 K", "program": "The DFT code and BoltzTraP2 26.3.1"}, "notes": ["A carrier's mass is the harmonic mean over directions.", "The distance to the next band is the least at one k-point, among the states within 0.1 eV of the edge.", "Spin–orbit coupling on its heavy atoms can change the masses markedly.", "The moments are held in their order, which a real crystal may have lost at 300 K. Another order, even of nearly the same energy, can halve or double a heavy mass.", "Values are capped at 50 mₑ. A heavier mass is only rough, and the interpolation's noise can make it far too light.", "The remaining notes are on the crystal's structure and ground state.", "r²SCAN can choose the wrong magnetic order, or give one to a crystal that really has none."], "caution": "Some of these results are doubtful; see the notes after them.", "values": {"electron_mass_mₑ": 6.3, "electron_masses_by_direction_mₑ": {"at 12° from [1−10]": 3.0, "at 12° from [111]": 8.5, "at 14° from [10−1]": 38}, "electron_density_of_states_mass_mₑ": 7.1, "effective_density_of_conduction_states_at_300_K_per_cm3": 4.8e+20, "distance_to_the_next_conduction_band_of_its_spin_eV": 0.01, "hole_mass_mₑ": 6.7, "hole_masses_by_direction_mₑ": {"at 4° from [110]": 3.5, "at 19° from [1−11]": 7.1, "at 11° from [10−1]": "over 50"}, "hole_density_of_states_mass_mₑ": 8.7, "effective_density_of_valence_states_at_300_K_per_cm3": 6.5e+20, "distance_to_the_next_valence_band_of_its_spin_eV": 0.01}, "structure": {"cell": {"a": 5.197, "b": 5.767, "c": 6.965, "alpha": 80.15, "beta": 72.25, "gamma": 89.91}, "sites": [["Hg", "2i", 0.1159, 0.4118, 0.2166], ["Hg", "2i", 0.3486, 0.1086, 0.7411], ["F", "2i", 0.0487, 0.7504, 0.0089], ["F", "2i", 0.1342, 0.3275, 0.5723], ["F", "2i", 0.2689, 0.8378, 0.5984], ["F", "2i", 0.3478, 0.0805, 0.1774], ["F", "2i", 0.524, 0.5878, 0.1799]], "relaxed_in": "r²SCAN", "starting_structure": "a calculated one from the Alexandria database"}, "ground_state": {"method": "r²SCAN", "program": "dft", "energy_above_hull_meV_per_atom": 14, "magnetic_order": "antiferromagnetic"}, "notes_on_the_results": {"notes": ["Holes: 3.46 mₑ at 4° from [110], 7.11 at 19° from [1−11] and 67 at 11° from [10−1], with a harmonic mean of 6.74. Their density-of-states mass, with all bands and valleys, is 8.75 mₑ. At the edge's own wavevector, the next band of its spin lies 0.19 eV lower. Among the states within 0.1 eV of the edge, that vertical distance falls to about 0.01 eV.", "The gap of these bands, 0.52 eV, is well under HSE06's, 1.65, so their edges may be other states than the real ones, or have other shapes.", "The magnetic cell is twice as large as the crystal's primitive cell. That folds the bands, so the next band can be the same one, brought from another wavevector.", "The remaining notes are on the crystal's structure and ground state.", "Where a spin is spread over several atoms, as here, the gap in r²SCAN was typically about half of HSE06's in our tests."], "on_the_method": {"known_error": "We have no test on magnets or on bands as narrow as its electrons' and holes', whose masses depend strongly on the functional, and whose real carriers often hop as small polarons."}}, "run_times": {"this_property": ["r²SCAN single point with band energies, 8 runs (28 atoms, 120 k-points, spin-polarised): from 46 s (bands at 76 k-points) to 93 s (bands at 277 k-points) on 16 vCPUs, summing to 8.2 min.", "BoltzTraP2, band interpolation and Boltzmann transport (28 atoms, 12 bands, 461 irreducible k-points): 11 s on 4 vCPUs (AMD EPYC).", "Together these used 2.2 vCPU-hours."]}}